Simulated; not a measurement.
{"formula": "SrIrF6", "space_group": "R-3", "property": "Bader charges", "method": {"name": "r²SCAN, with Bader's analysis of the density", "program": "our DFT code", "known_error": "In our tests on over 100 crystals, our DFT code's and VASP's mean charges of an element differed by 0.01 e in the median, and by about 0.3 e at most, in perchlorates, where our DFT code's match a calculation with all the electrons."}, "notes": ["A Bader charge is not an oxidation state: in a salt it's usually smaller, and in an alloy it also counts how the atoms share the space.", "Our own script averages the atoms' charges, and gives any maximum of the density on a bond between two like atoms of a non-metal or metalloid to those atoms.", "The values leave out spin–orbit coupling.", "The remaining notes are on the crystal's structure and ground state.", "With spin–orbit coupling a gap in r²SCAN is usually too narrow, so it needn't be nearer the real one than the gap without.", "The magnetic orders were compared without spin–orbit coupling, which is strong on Ir, and can change which is lowest.", "r²SCAN can choose the wrong magnetic order, or give one to a crystal that really has none."], "caution": "The crystal's structure or ground state is in some doubt; see the notes after the results.", "structure": {"cell": {"a": 5.367, "c": 15.368}, "sites": [["Sr", "3a", 0, 0, 0], ["Ir", "3b", 0, 0, 0.5], ["F", "18f", -0.0328, 0.3531, 0.9084]], "relaxed_in": "r²SCAN", "starting_structure": "a calculated one from the Open Quantum Materials Database"}, "values": {"mean_charges_e": {"Sr": 1.77, "Ir": 2.19, "F": -0.66}, "mean_basin_volumes_Å3": {"Sr": 17.9, "Ir": 12.2, "F": 16.1}}, "ground_state": {"method": "r²SCAN", "program": "our DFT code", "energy_above_hull_meV_per_atom": 34, "magnetic_order": "ferromagnetic", "kind_of_order_is_decided_in_this_method": false}, "notes_on_the_results": {"notes": ["The remaining notes are on the crystal's structure and ground state.", "The crystal lies 34 meV per atom above another structure of this formula, one built by analogy with a form of BaIrF₆, in space group P-1.", "The magnetic order is undecided, since the lowest states are too close to rank with confidence.", "The gap depends on the order: in r²SCAN and on the same k-points, another state, with opposed spins and no net moment, has a gap that is 0.09 eV wider.", "Without a U, the gap in r²SCAN of a compound with moments on an open d shell can be several times too narrow.", "Spin–orbit coupling takes the ground state's largest spin moment from 0.52 to 0.34 μB."]}, "run_times": {"this_property": ["Our DFT code, r²SCAN single point with Bader charges (8 atoms, 400 k-points, spin-polarised): 29 s on 4 vCPUs (AMD EPYC)."]}}